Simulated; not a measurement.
{"what": "the F 1s, Si 2p and O 1s XPS lines at a defect", "defect": "a dangling bond on Si, backed by two Si and one O", "passivant": "F", "place": "0.8 Å into the Si from interface 2, Si(001) under SiO₂", "stack": "SiO₂ on Si(001) (model 3)", "series": ["XPS lines: F on the dangling bonds in a stack of SiO₂ on Si(001) (model 3)"], "model": "The clean cell has 208 atoms and is 10.9 × 10.9 Å in the plane. It repeats 18 Å of Si and 12 Å of amorphous SiO₂, with no vacuum. In the plane the Si has r²SCAN's lattice constant (a = 5.444 Å). The film is one small, fully bonded network of about 2.2 g/cm³, which stands in for the glass. The channel's atoms with one, two and three bonds to O number 2, 5 and 2 at interface 1, and 2, 5 and 0 at interface 2. The cell is one of 48 networks that were annealed by switching bonds under a model of springs, with six H atoms on chosen sorts of site. The learned potential PET-MAD relaxed the lowest, and r²SCAN chose among eight for a low energy, a clean gap, a small field in the channel and a usual density. The cell was aged until 47 anneals and pushes with PET-MAD proposed nothing that r²SCAN put 0.01 eV lower. r²SCAN then relaxed its atoms and its period. A real interface has many local structures, and this is only one. The disorder of so small a cell leaves a built-in field of about 0.5 V/nm in the film, in HSE06, which shifts its levels with depth.", "method": "XPS binding energies by ΔSCF in VASP 6.6.1, with plane waves to 420 eV and PAW potentials, in the screened hybrid HSE06, the meta-GGA r²SCAN and the GGA PBEsol, each self-consistent. A binding energy is the total energy with one core electron taken from one atom, less the ground state's, with the atoms held. The valence electrons relax about the hole. The hole is spherical and has no spin, and the other core electrons are frozen, so there are no multiplets, spin–orbit splittings, satellites or widths. The structures were relaxed beforehand in our DFT code's HSE06. The runs have the one k-point (¼, ¼, ¼). The electron leaves the cell, and the hole's periodic images are removed by this study's own solution of Komsa and Pasquarello's model, with the layers' calculated optical permittivities. That leaves a lone hole at its nearest interface, with the thick layer on each side going on for ever, and with any layer of under 8.5 Å between them as it is. No layer has free carriers. The defect has the lowest form that a search found near its site, from starts that were built by rule or proposed by learned potentials. It's named as it was built, and its bonds show what it became. Only a few of the added and near atoms have a hole. Most near ones were picked for a bond to an added atom or for the largest change of their potential in our DFT code, so they aren't typical. Each charge has the spin that a search for lower electronic states found in our DFT code, and keeps it with the hole. Of the charges that stayed at the defect, those given are up to three that HSE06 has lowest as the Fermi level crosses the gap of Si, with the one at its top, and the neutral one of a bare O vacancy. None under −4 was tried, and those over +4 only for some impurities and added protons. The defect's own images are removed by that model too, with static permittivities, and its cell is lined up with the clean stack at the far atoms. The PAW files are F, H, O and Si_GW. VASP's warning from BRMIX comes once, as a charged cell's run starts from neutral atoms' densities, and is harmless there. Where mixing didn't settle, a run went on by direct minimisation, and any error from FEXCP is that first try's.", "known_errors": "Against measurements, this study's HSE06 values (r²SCAN's at metals) were off on average by 0.32 eV (28.4%) in 55 shifts of atoms at interfaces or defects (with the right sign in 50 of the 51 of 0.3 eV or more), 0.33 eV (12.1%) in 16 shifts between layers (with the right sign in 16 of the 16 of 0.3 eV or more) and 0.42 eV (42% of a typical shift of 1 eV) in 38 lines counted from another element's or from a metal's Fermi level. Our marks are 25% with nine right signs in ten for each of the first two groups, and 0.5 eV for the third. By those, the first misses. Without GeO₂'s values, whose miss led us to change Ge's PAW file, the first group was 0.29 eV (26.6%) off, and the first misses. 49 more measured values have no calculated one. A measured peak's assignment to a bonding is itself often inferred, and some were measured on another shell, as Ga's and Ge's 3d. Of the shifts in the first two groups, Si's 36 were 0.20 eV (10.8%) off; O's 12 were 0.50 eV (32.1%) off. As a test of the frozen core, HSE06's shifts between gas molecules were set against all-electron ΔSCF in PySCF: F 1s was, on average over 9 shifts, 0.05 eV (3%) off, mostly too large; Si 2p was, on average over 5 shifts, 0.26 eV (12%) too large; O 1s was, on average over 15 shifts, 0.02 eV (1%) off. In r²SCAN, a cell of twice the area moved six shifts in three clean stacks by up to 0.04 eV (4% of a shift of 1 eV), and a 4 × 4 mesh of k-points by up to 0.01. A shift between two layers includes this model's interface dipole. Its error can only be judged from the band offsets, which have the functional's own error too. In our DFT code's HSE06 its barrier for holes from Si into amorphous SiO₂, as a mean over its interfaces, is 0.69 eV (15%) under the median of 4 laboratories' measurements. Over this study's defects the size checks average 0.02, 0.03 and 0.07 eV at charges 0, ±1 and ±2 (about 9, 3 and 6% of the initial-state changes), though far-reaching forms have none. At ±3 and ±4, where few have one, the correction for the defect's images averages 0.4 eV (25%). No higher charge has one, so those are the least sure. ", "conventions": "A shift is positive where the binding energy is higher, and counts from a layer's mean line in the clean stack: Si 2p from that of the Si and O 1s from that of the amorphous SiO₂. A mean line is that of the layer's regular inner atoms, with their mean initial state and the mean screening of up to three of them. A shift's initial-state part is that of the core's Kohn–Sham level in the ground state, and its final-state part is the rest, which comes from how the hole is screened. Each binding energy is calculated as a difference from the same line in a gas, and put on an absolute scale by the measured F 1s at 694.23 eV in HF (as given in Huang, J. Chem. Theory Comput., 20, 7990, 2024), Si 2p at 107.3 eV in SiH₄ (as given in Ozaki, arXiv:1607.05544, 2016) and O 1s at 539.9 eV in H₂O (as given in Huang, J. Chem. Theory Comput., 20, 7990, 2024). A shift uses no measured value. The valence edge of Si is its bulk's, at the layer's middle in the clean stack, in each functional's own bands, and a crystal's includes spin–orbit coupling. Its distance from this cell's last filled level is our DFT code's, with r²SCAN's for PBEsol. A measurement from the Fermi level is higher by that level's height over the edge. An IAO charge is an atom's charge in our DFT code's intrinsic atomic orbitals, in HSE06, without the hole. Atoms keep their numbers in the clean stack. A depth counts from the plane that divides two layers, which an interface's own atoms can lie on either side of. Both interfaces are Si(001) under SiO₂. Added atoms follow the last. A change is an atom's binding energy with the defect, less its own in the clean stack. Places in Å count from the defect's centre, with z across the layers.", "mean_lines_of_the_clean_stack": [{"line": "Si 2p", "layer": "Si", "inner_atoms": 72, "of_which_a_hole_counts_in_the_mean": 1, "shift_eV": "the zero", "Si 2p binding energy from the valence edge of Si, eV": {"HSE06": 99.15, "r²SCAN": 99.28, "PBEsol": 99.6}, "standard_deviation_of_their_initial_state_shifts_in_PBEsol_eV": 0.08, "slope_of_the_layer's_initial_state_shifts_along_z_in_PBEsol_eV_per_nm": -0.02, "part of the line that is screening by the other layers, in the continuum model, eV": 0.02}, {"line": "Si 2p", "layer": "amorphous SiO₂", "inner_atoms": 17, "of_which_a_hole_counts_in_the_mean": 3, "shift_eV": {"HSE06": 4.18, "r²SCAN": 4.29, "PBEsol": 3.9}, "Si 2p binding energy from the valence edge of Si, eV": {"HSE06": 103.33, "r²SCAN": 103.57, "PBEsol": 103.5}, "standard_deviation_of_their_initial_state_shifts_in_PBEsol_eV": 0.23, "slope_of_the_layer's_initial_state_shifts_along_z_in_PBEsol_eV_per_nm": 0.71, "part of the line that is screening by the other layers, in the continuum model, eV": -0.23}, {"line": "O 1s", "layer": "amorphous SiO₂", "inner_atoms": 27, "of_which_a_hole_counts_in_the_mean": 3, "shift_eV": "the zero", "O 1s binding energy from the valence edge of Si, eV": {"HSE06": 532.31, "r²SCAN": 532.62, "PBEsol": 532.79}, "standard_deviation_of_their_initial_state_shifts_in_PBEsol_eV": 0.16, "slope_of_the_layer's_initial_state_shifts_along_z_in_PBEsol_eV_per_nm": 0.71, "part of the line that is screening by the other layers, in the continuum model, eV": -0.23}], "the_same_atoms_in_the_clean_stack": [{"atom": "Si1", "place": "0.7 Å into the Si from interface 2", "bonds_angstrom": {"H111": 1.463, "O154": 1.638, "Si9": 2.335, "Si10": 2.348}, "iao_charge": 0.7, "Si 2p shift, eV": {"HSE06": 0.94, "r²SCAN": 0.99, "PBEsol": 0.83}, "parts_of_PBEsol's_shift_eV": {"initial_state": 0.23, "final_state": 0.6}}, {"atom": "O154", "place": "0.1 Å into the amorphous SiO₂ from interface 2", "bonds_angstrom": {"Si129": 1.612, "Si1": 1.638}, "bond_angles_degrees": [153], "iao_charge": -0.92, "O 1s shift, eV": {"HSE06": -1.0, "r²SCAN": -1.0, "PBEsol": -1.0}, "parts_of_PBEsol's_shift_eV": {"initial_state": -0.07, "final_state": -0.93}}], "with_the_defect": [{"charge": "0", "net_spin_moment_mu_B": 0, "Fermi levels at which our DFT code's HSE06 has it lowest of the charges that stayed at the defect, in eV over the valence edge of Si where that layer comes nearest, in a gap of 1.13 eV": [0.0, 1.13], "place": "0.2 Å into the Si from interface 2", "new_bonds_angstrom": {"Si1–F209": 1.6}, "atoms_with_a_hole": [{"atom": "F209", "which": "added", "place": "0.3 Å into the amorphous SiO₂ from interface 2", "bonds_angstrom": {"Si1": 1.595}, "iao_charge": -0.54, "F 1s binding energy from the valence edge of Si, eV": {"HSE06": 685.15, "r²SCAN": 685.52, "PBEsol": 685.58}}, {"atom": "Si1", "which": "bonded to the added F", "place": "0.8 Å into the Si from interface 2", "bonds_angstrom": {"F209": 1.595, "O154": 1.623, "Si9": 2.325, "Si10": 2.358}, "iao_charge": 1.12, "Si 2p shift, eV": {"HSE06": 1.98, "r²SCAN": 2.02, "PBEsol": 1.77}, "parts_of_PBEsol's_shift_eV": {"initial_state": 1.05, "final_state": 0.72}, "change_eV": {"HSE06": 1.04, "r²SCAN": 1.02, "PBEsol": 0.95}, "parts_of_PBEsol's_change_eV": {"initial_state": 0.81, "final_state": 0.14}}, {"atom": "O154", "which": "2.0 Å from the defect's centre", "place": "0.1 Å into the amorphous SiO₂ from interface 2", "bonds_angstrom": {"Si129": 1.622, "Si1": 1.623}, "bond_angles_degrees": [152], "iao_charge": -0.92, "O 1s shift, eV": {"HSE06": -0.79, "r²SCAN": -0.79, "PBEsol": -0.81}, "parts_of_PBEsol's_shift_eV": {"initial_state": 0.1, "final_state": -0.91}, "change_eV": {"HSE06": 0.21, "r²SCAN": 0.21, "PBEsol": 0.19}, "parts_of_PBEsol's_change_eV": {"initial_state": 0.17, "final_state": 0.02}}], "near_atoms_angstrom": {"Si1": [-0.2, -0.55, 0.54], "F209": [0.19, 0.55, -0.54], "O154": [-0.96, -1.67, -0.35], "Si9": [-1.41, 0.81, 1.99], "Si10": [1.43, -1.78, 1.73], "O187": [2.59, 1.08, -0.66], "Si129": [-1.79, -2.13, -1.66], "O156": [-1.98, 2.52, -0.59], "O178": [1.29, 0.64, -2.98], "O189": [-2.46, -0.82, -2.36], "Si6": [-2.89, 1.97, 0.63], "Si133": [2.72, 0.81, -2.26], "O207": [-0.27, 2.74, -2.58], "Si2": [3.03, 2.27, 0.38], "Si142": [0.14, 1.57, -3.61], "Si139": [-1.34, 3.53, -1.67], "O162": [-1.14, 0.68, -4.04], "Si22": [-2.69, -0.56, 3.33], "Si19": [0.05, -3.13, 3.11]}, "PBEsol's initial-state changes of the near atoms' lines, with no hole, eV": {"Si1 2p": 0.81, "O154 1s": 0.17, "Si9 2p": 0.01, "Si10 2p": 0.07, "O187 1s": -0.11, "Si129 2p": 0.08, "O156 1s": -0.05, "O178 1s": -0.15, "O189 1s": 0.03, "Si6 2p": 0.0, "Si133 2p": -0.09, "O207 1s": -0.07, "Si2 2p": -0.01, "Si142 2p": -0.06, "Si139 2p": -0.04, "O162 1s": -0.04, "Si22 2p": 0.01, "Si19 2p": 0.06}}], "agreement_of_the_functionals_on_the_changes": {"margin": 0.1, "all methods": {"on_each_atom's_sign": {"agree": 2, "disagree": 0}, "on_each_pair's_order": {"agree": 1, "disagree": 0}}, "r²SCAN against HSE06": {"on_each_atom's_sign": {"agree": 2, "disagree": 0}, "on_each_pair's_order": {"agree": 1, "disagree": 0}, "mean_difference": -0.01, "mean_absolute_difference_as_percent_of_the_mean_size": 1.6, "mean_absolute_difference_in_changes_between_atoms_as_percent_of_their_mean_size": 2.4}, "PBEsol against HSE06": {"on_each_atom's_sign": {"agree": 2, "disagree": 0}, "on_each_pair's_order": {"agree": 1, "disagree": 0}, "mean_difference": -0.055, "mean_absolute_difference_as_percent_of_the_mean_size": 8.8, "mean_absolute_difference_in_changes_between_atoms_as_percent_of_their_mean_size": 8.4}}, "median minutes for one hole on 32 CPUs, with each functional starting from the last one's orbitals": {"PBEsol": 2.4, "r²SCAN": 3.2, "HSE06": 12.0}, "run_times": ["single points of the ground state in VASP, in PBEsol, then r²SCAN, then HSE06, 2 runs (208 atoms): 1,495 to 1,989 s each on 32 vCPUs (AMD EPYC).", "single points with a core hole in VASP, in PBEsol, then r²SCAN, then HSE06, 12 runs (208 atoms): 837 to 1,768 s each on 32 vCPUs (AMD EPYC, Intel Xeon)."]}